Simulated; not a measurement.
{"film": "amorphous In–Ga–Zn oxide (In:Ga:Zn = 2:1:1)", "defect": "an oxygen vacancy", "method": "Plane-wave PAW DFT in VASP 6.6.1, with the potentials In_d, Ga_d_GW, Zn, O and H, at 450 eV, in a periodic amorphous cell of about 72 metal atoms, made self-consistent at the one k-point (¼, ¼, ¼). Each run begins with a rough one in PBEsol, which in a charged cell gives a BRMIX warning, as it starts from neutral atoms. Every run is a single point at a structure that r²SCAN relaxed in our DFT code, in a cell that a learned potential had quenched. A defect's structure is a minimum from a search about one site. It needn't be the lowest there, nor its charge the stable one. The cell has one defect for about 100 O, and a uniform background cancels any charge. Its O are matched to the perfect film's by the least movement, which also names any vacant site, and a distance from the defect is from the nearest of that site and its H. The O K edge is the absorption of X-rays by one O's 1s electron, in the dipole approximation, as the mean of three polarisations. The cell is made self-consistent, without spin, with a whole 1s electron or half of one taken from that O and from the cell, in the meta-GGA r²SCAN or LAK. With that density held, the empty levels are found at four special k-points. A line's energy is its level, plus the cost in total energy of the whole hole in the same functional, plus one constant for each method, which puts crystalline ZnO's highest peak at 537.6 eV, the median of seven published spectra, which span 1.1 eV. Lines are Gaussians, 1 eV wide at half height, and there are no vibrations or excitations of a second electron. Everything is for 528 to 548 eV. The edge is where the cross-section first reaches 0.25 Mb, the mean energy is weighted by it, and a peak is a maximum that stands out by 3% of the highest. An initial-state shift is the depth of r²SCAN's 1s level with no hole, less the mean in the perfect cell. For that, the levels of the half of the atoms that lie furthest from the defect are aligned with the perfect cell's. The O is the hydroxyl's, or at a vacancy the one within 4 Å whose level the vacancy changes most, up or down. It's compared with the O at the same site of the perfect film. A film's spectrum would be the mean over all its O. In, Ga and Zn count as bonded to O within 2.65, 2.35 and 2.5 Å, and to H within 2.45, 2.2 and 2.25, and H to O within 1.3.", "film's_making": "The film is modelled by 8 cubic, periodic and stoichiometric cells of 171 atoms, with no surface and no hydrogen of their own. A learned potential cooled each from a melt, at 10 K/ps from 1,900 to 700 K, at no pressure. r²SCAN relaxed the cells to zero pressure, though a cube keeps a shear stress of about 1 GPa, and aged them: it put a vacancy (neutral, and +2) or a proton at each O, or a hydride beside each metal atom, relaxed, undid that and relaxed again, and kept any form that was over 0.04 eV lower with no O–O or metal–metal bond. A wider search can still find lower ones. A sputtered or ALD film isn't made so, and its structure may differ.", "known_errors": "At three sites in r²SCAN with a whole hole, a 3×3×3 mesh in place of the four k-points changed the cross-section by 1% on average, and moved the edge and peaks by at most 0.1 eV, though a faint peak can come or go. No larger cell was tried, and no second code has repeated a spectrum.", "lab_check": "Six measured peaks of crystalline β-Ga₂O₃, In₂O₃ and Mg(OH)₂ were compared with our nearest ones. On the scale that we had fixed beforehand, from the highest peaks of ZnO and MgO, r²SCAN's with a whole hole were 1.0 eV off on average, or 30% of the peaks' spacing, which misses our bar of 15%. That matched different peaks of MgO, so after seeing the spectra we set the scale here on ZnO alone. On it the miss is 0.5 eV (15%) with a whole hole in either functional, which is no fresh test. Half a hole does as well on the oxides, but gives no separate first peak in the hydroxide. The heights weren't checked, and we found no measured spectrum of a film like these or of a defect.", "series": "O K edges: oxygen vacancies in amorphous In–Ga–Zn oxide (In:Ga:Zn = 2:1:1)", "cell": {"name": "cell 1, site 74", "atoms_with_no_defect": "In36 Ga18 Zn18 O99", "side_Å": 13.07, "film's_density_g/cm³": 6.1}, "charge": "0", "metals_about_the_vacant_site_in_the_perfect_film": "In2Zn2", "atoms_within_4_Å_of_the_defect_or_described_below,_by_their_numbers_in_this_cell,_xyz_in_Å": "the vacant site: 0.00 0.00 0.00; Zn 69: -0.63 -1.40 0.35; Zn 58: -0.07 0.71 1.71; In 14: 1.25 -0.04 -1.70; In 4: -1.99 0.78 -1.33; O 83: -1.73 -1.36 -1.44; O 109: -0.23 1.55 -2.15; O 77: -2.48 1.28 0.63; O 142: 1.84 1.22 1.87; O 74: 2.45 1.52 -0.85; O 89: -2.29 -1.63 1.48; O 148: -0.12 -0.69 3.18; O 116: 2.17 -2.00 -1.52; Ga 38: 2.14 2.58 0.64; O 123: -0.87 2.24 2.66; O 166: -0.23 -3.54 0.54; O 117: 2.80 -1.57 1.69; Ga 53: 3.34 0.15 1.68; O 158: 0.62 -1.02 -3.55; O 168: 0.84 3.79 0.34; Zn 64: 1.53 -1.72 3.15", "about_this_form": ["In r²SCAN this form's highest filled level lies 0.3 to 0.7 eV under the conduction edge. "], "O": "atom 77", "is": "the most changed O within 4 Å", "neighbours_(and_how_many_O_each_metal_has)": "In at 2.08 Å (5 O), In at 2.13 Å (6 O), In at 2.16 Å (5 O)", "from_the_defect_Å": 2.86, "in_the_perfect_film": "In at 2.08 Å (5 O), In at 2.11 Å (6 O), In at 2.14 Å (5 O)", "moved_from_there_Å": 0.18, "initial-state_shift_in_r²SCAN_eV": 0.12, "of_which_the_change_from_the_perfect_film_eV": 0.29, "absorption_in_the_perfect_film": {"cross-section_in_Mb_at_every_0.5_eV_from_528_eV": {"r²SCAN, whole hole": "0.00 0.00 0.00 0.00 0.01 0.04 0.10 0.24 0.50 0.92 1.20 1.14 0.92 0.74 0.68 0.64 0.62 0.60 0.53 0.47 0.42 0.40 0.44 0.51 0.55 0.55 0.51 0.46 0.40 0.36 0.31 0.29 0.31 0.37 0.43 0.47 0.47 0.48 0.49 0.50 0.48", "r²SCAN, half a hole": "0.00 0.00 0.00 0.01 0.03 0.07 0.14 0.24 0.49 0.83 1.08 1.21 1.15 0.97 0.85 0.82 0.83 0.78 0.69 0.58 0.50 0.49 0.56 0.62 0.66 0.64 0.60 0.56 0.51 0.42 0.35 0.34 0.38 0.44 0.48 0.49 0.51 0.54 0.54 0.54 0.55", "LAK, whole hole": "0.00 0.00 0.00 0.00 0.01 0.04 0.12 0.25 0.51 0.91 1.16 1.13 0.94 0.76 0.68 0.61 0.57 0.55 0.50 0.45 0.40 0.38 0.42 0.49 0.52 0.52 0.50 0.45 0.41 0.37 0.32 0.29 0.31 0.37 0.43 0.46 0.46 0.46 0.48 0.49 0.47"}, "peaks_in_eV_(and_Mb)": {"r²SCAN, whole hole": "533.1 (1.21), 540.2 (0.56)", "r²SCAN, half a hole": "533.6 (1.22), 540.1 (0.66)", "LAK, whole hole": "533.2 (1.18), 540.3 (0.52)"}, "edge_eV": {"r²SCAN, whole hole": 531.54, "r²SCAN, half a hole": 531.52, "LAK, whole hole": 531.49}, "mean_energy_eV": {"r²SCAN, whole hole": 538.5, "r²SCAN, half a hole": 538.55, "LAK, whole hole": 538.47}}, "absorption_with_the_defect": {"cross-section_in_Mb_at_every_0.5_eV_from_528_eV": {"r²SCAN, whole hole": "0.00 0.00 0.00 0.00 0.01 0.05 0.17 0.39 0.66 0.97 1.17 1.13 0.90 0.65 0.52 0.50 0.58 0.63 0.54 0.45 0.40 0.40 0.43 0.47 0.51 0.52 0.48 0.47 0.47 0.42 0.36 0.32 0.34 0.39 0.41 0.42 0.42 0.45 0.49 0.51 0.48", "r²SCAN, half a hole": "0.00 0.00 0.00 0.01 0.05 0.12 0.25 0.43 0.68 0.96 1.18 1.30 1.13 0.83 0.65 0.68 0.80 0.77 0.63 0.53 0.48 0.50 0.54 0.59 0.62 0.59 0.56 0.59 0.56 0.47 0.39 0.38 0.42 0.46 0.45 0.45 0.48 0.52 0.55 0.54 0.54", "LAK, whole hole": "0.00 0.00 0.00 0.00 0.01 0.07 0.20 0.41 0.66 0.96 1.14 1.12 0.90 0.64 0.52 0.50 0.56 0.58 0.50 0.42 0.38 0.38 0.42 0.45 0.48 0.49 0.46 0.46 0.47 0.43 0.37 0.33 0.34 0.39 0.41 0.41 0.42 0.44 0.48 0.50 0.47"}, "peaks_in_eV_(and_Mb)": {"r²SCAN, whole hole": "533.1 (1.18), 536.4 (0.63), 540.3 (0.52)", "r²SCAN, half a hole": "533.5 (1.30), 536.1 (0.81), 540.0 (0.62)", "LAK, whole hole": "533.2 (1.15), 536.3 (0.58), 540.3 (0.49)"}, "edge_eV": {"r²SCAN, whole hole": 531.2, "r²SCAN, half a hole": 530.99, "LAK, whole hole": 531.14}, "mean_energy_eV": {"r²SCAN, whole hole": 538.42, "r²SCAN, half a hole": 538.37, "LAK, whole hole": 538.4}}, "change_from_the_perfect_film_eV": {"edge": {"r²SCAN, whole hole": -0.33, "r²SCAN, half a hole": -0.53, "LAK, whole hole": -0.35}, "mean energy": {"r²SCAN, whole hole": -0.07, "r²SCAN, half a hole": -0.17, "LAK, whole hole": -0.07}}, "run_times": ["r²SCAN ground state, with core levels and field gradients, in VASP, 2 runs (170 to 171 atoms): 657 to 726 s each on 16 vCPUs (AMD EPYC).", "r²SCAN single point with a core hole, and its absorption at that density, in VASP, 2 runs (170 to 171 atoms): 2,010 to 3,297 s each on 16 vCPUs (AMD EPYC).", "r²SCAN single point with half a core hole, and its absorption at that density, in VASP, 2 runs (170 to 171 atoms): 1,911 to 2,338 s each on 16 vCPUs (Intel Xeon).", "LAK single point with a core hole, and its absorption at that density, in VASP, 2 runs (170 to 171 atoms): 2,074 to 3,279 s each on 16 vCPUs (Intel Xeon).", "LAK ground state, with core levels and field gradients, in VASP, 2 runs (170 to 171 atoms): 1,118 to 2,157 s each on 16 vCPUs (AMD EPYC, Intel Xeon)."]}